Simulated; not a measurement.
{"material": "amorphous Hf₅₃Zr₂₇Ti₁₅Al₅ oxide", "family": "amorphous high-κ oxides", "design": {"base": "Hf", "second": "Zr", "second_percent": 27, "third": "Al", "third_percent": 5, "fourth": "Ti", "fourth_percent": 15, "nitrogen": 0}, "nominal_atomic_percent": {"Al": 1.68, "Hf": 17.82, "O": 66.39, "Ti": 5.04, "Zr": 9.08}, "method": "The learned potential PET-MAD-S 1.6 cooled 6 melts of about 101 atoms (starting temperature 4000 to 4400 K) at 87 to 98 K/ps, with its pressure corrected to DFT's, to 45% of their starting temperature, and then to 300 K in a few ps. r²SCAN+rVV10 then relaxed each glass's atoms and volume at 0 K. Springs kept the hot anions from pairing. So fast a quench leaves more disorder than a real glass has, and the composition may really crystallise or unmix. VASP then calculated the cells in r²SCAN+rVV10 at one k-point, without spin. A cell counts as relaxed if no force is over 0.15 eV/Å. A learned potential proposes how the ions follow a strain or a field, and directions in which it slides are pinned. That can leave one cell's modulus a fifth too high. The moduli are Voigt's averages, an upper bound. Neighbours are counted within 1.32 times the cation's usual distance to its three nearest anions, and their means are over the cations. The mean bond length averages each kind of bond's median. The formation energy is from the elements' crystals and molecules, whose runs had their own cutoff and k-meshes, with no correction. The electrons' responses are plain r²SCAN's. The spectrum is of independent electrons on a finer mesh, with the empty bands raised by HSE06's shift. Tauc's line is fitted where α is 30,000 to 200,000 per cm, and no gap is given where it ends well below the cells' lowest transitions. The index is at 633 nm, from ε∞ in a finite field, with that spectrum's dispersion.", "check_against_measurements": {"summary": "Against measurements on dense films and bulk glasses of oxides and oxynitrides, this method's mean error, and its root-mean-square error in a change, were: density 1% low and 5% (45 cases); Young's modulus 18% low and 21% (29 cases); index 1% high and 3% (34 cases); dielectric constant κ 3% low and 37% (76 cases); Tauc gap 13% low and 23% (31 cases, and 1 with no value). Over amorphous materials of all sorts, they were 1% high and 2% for 50 bond lengths, and 1% high and 13% for 53 coordination numbers. No formation energy or thermal conductivity was compared.", "properties": {"density": {"bar": "met", "least_change_taken_as_resolved": "12%"}, "Young's modulus": {"bar": "missed, with an error in a change of 21% (23% among films), against a bar of 11% and 64% for predicting no change", "least_change_taken_as_resolved": "26%"}, "refractive index": {"bar": "missed, with an error in a change of 4.1% among films, against a bar of 3.5% and 19% for predicting no change", "least_change_taken_as_resolved": "7%"}, "dielectric constant κ": {"bar": "missed, with an error in a change of 37% (45% among films), against a bar of 15% and 90% for predicting no change", "least_change_taken_as_resolved": "57%"}, "Tauc gap": {"bar": "missed, with an error in a change of 23%, against a bar of 9% and 39% for predicting no change", "least_change_taken_as_resolved": "26%"}, "mean bond length": {"bar": "missed, with an error in a change of 2.7% among films, against a bar of 2% and 22% for predicting no change", "least_change_taken_as_resolved": "4%"}, "mean coordination number": {"bar": "missed, with an error in a change of 13% (15% among films), against a bar of 10% and 69% for predicting no change", "least_change_taken_as_resolved": "17%"}}}, "density_g_per_cm3": {"mean": 7.465, "standard_error": 0.066, "cells": 6}, "youngs_modulus_gpa": {"mean": 141.827, "standard_error": 6.14, "cells": 6}, "refractive_index": {"mean": 2.155, "standard_error": 0.013, "cells": 4}, "static_dielectric_constant": {"mean": 21.957, "standard_error": 0.968, "cells": 4}, "tauc_gap_ev": {"mean": 4.507, "standard_error": 0.117, "cells": 4}, "mean_coordination": {"mean": 6.305, "standard_error": 0.058, "cells": 6}, "mean_bond_length_angstrom": {"mean": 2.087, "standard_error": 0.003, "cells": 6}, "formation_energy_ev_per_atom": {"mean": -3.622, "standard_error": 0.007, "cells": 6}, "reuss_lower_bound_on_youngs_modulus_gpa": 125.666, "neighbours": {"Al": {"O": {"number": 4.8, "median_distance_angstrom": 1.839}}, "Hf": {"O": {"number": 6.5, "median_distance_angstrom": 2.109}}, "O": {"Al": {"number": 0.12, "median_distance_angstrom": 1.839}, "Hf": {"number": 1.751, "median_distance_angstrom": 2.109}, "Ti": {"number": 0.406, "median_distance_angstrom": 1.939}, "Zr": {"number": 0.915, "median_distance_angstrom": 2.143}}, "Ti": {"O": {"number": 5.433, "median_distance_angstrom": 1.939}}, "Zr": {"O": {"number": 6.673, "median_distance_angstrom": 2.143}}}, "spectrum": {"note": "Near and below the gap it includes the defect states that so fast a quench leaves.", "photon_energy_ev": [3.5, 4.0, 4.5, 5.0, 5.5, 6.0, 6.5, 7.0, 7.5], "epsilon_2": [0.0, 0.0, 0.012, 0.255, 0.998, 1.776, 2.649, 3.704, 4.653]}, "notes_on_the_results": {"remarks": ["HSE06's highest filled and lowest empty levels at Γ, which may be a defect's, lie 4.63, 4.33, 4.63, 4.37 eV apart in the cells. It puts the six levels on each side of the gap 1.25 eV further apart, on average, than r²SCAN does.", "Tauc's line is fitted to the cells' mean r²SCAN spectrum of independent electrons, raised by that much, where α is 30,000 to 200,000 cm⁻¹. α first reaches 10,000 cm⁻¹ at 4.75 eV and 100,000 cm⁻¹ at 5.50 eV.", "The cells' own indices are 2.135, 2.132, 2.166, 2.187, and those cells' mean density is 7.416 g/cm³."]}, "run_times": ["melt and quench on the learned potential PET-MAD-S 1.6 (with VASP's single points, to correct its pressure), 6 runs (99 to 101 atoms): 4,693 to 10,815 s each on 4 vCPUs (AMD EPYC, Intel Xeon).", "r²SCAN+rVV10 relaxation in VASP, 6 runs (99 to 101 atoms): 492 to 1,684 s each on 16 vCPUs (AMD EPYC, Intel Xeon).", "r²SCAN response to a field in VASP, 4 runs (101 atoms): 1,739 to 2,187 s each on 16 vCPUs (AMD EPYC).", "r²SCAN+rVV10 force constants in VASP, 4 runs (101 atoms): 813 to 1,020 s each on 16 vCPUs (AMD EPYC, Intel Xeon).", "r²SCAN+rVV10 elastic constants in VASP, 6 runs (99 to 101 atoms): 1,218 to 2,927 s each on 16 vCPUs (AMD EPYC, Intel Xeon).", "HSE06 levels in VASP, 4 runs (101 atoms): 277 to 307 s each on 16 vCPUs (AMD EPYC).", "r²SCAN optical spectrum in VASP, 4 runs (101 atoms): 989 to 1,489 s each on 16 vCPUs (AMD EPYC, Intel Xeon)."]}